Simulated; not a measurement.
{"formula": "ZnGa2O4", "space_group": "Fd-3m", "property": "relaxed structure and ground state", "method": {"name": "vdW-DF3-opt2", "program": "VASP 6.6.1", "in_general": "The crystal is relaxed with density functional theory in VASP, a plane-wave PAW code, using vdW-DF3-opt2, a nonlocal van der Waals functional, with spin. DFT starts from a learned potential's guess (PET-MAD or PET-OMat) where that lies near the starting structure, and from the starting structure too where the guess goes far. A few collinear magnetic orders are tried wherever a moment survives, and the relaxation keeps the starting symmetry unless such an order lowers it. All this is at 0 K, for perfectly ordered crystals, without zero-point energy, spin–orbit coupling or a Hubbard U. VASP gives the energies, forces and stresses, and our own optimiser moves the atoms and the cell, with the stress corrected for the finite cutoff."}, "structure": {"origin_choice": 2, "cell": {"a": 8.392}, "sites": [["Zn", "8a", 0.125, 0.125, 0.125], ["Ga", "16d", 0.5, 0.5, 0.5], ["O", "32e", 0.2614, 0.2614, 0.2614]], "relaxed_in": "vdW-DF3-opt2", "starting_structure": "a calculated one from the Materials Project", "before_relaxation": {"space_group": "Fd-3m", "origin_choice": 2, "cell": {"a": 8.342}, "sites": [["Zn", "8a", 0.125, 0.125, 0.125], ["Ga", "16d", 0.5, 0.5, 0.5], ["O", "32e", 0.2615, 0.2615, 0.2615]]}}, "values": {"volume_Å3_per_atom": 10.55, "density_g_per_cm3": 6.04, "formation_energy_eV_per_atom": -1.931, "band_gap_eV": 2.43, "least_direct_gap_eV": 2.62, "magnetic_order": "none"}, "notes_on_the_results": {"notes": ["Relaxed ZnGa₂O₄: space group Fd-3m, 14 atoms in the primitive cell, 10.55 Å³ per atom, 6.04 g/cm³", "Neighbours: Zn has 4 O at 1.98 Å [ZnO₄ tetrahedron]. Ga has 6 O at 2.01 Å [GaO₆ octahedron, angles 84 to 96°]. O has 1 Zn at 1.98 Å and 3 Ga at 2.01 Å. The shortest Ga–Ga distance is 2.97 Å, Zn–Ga 3.48 Å and Zn–Zn 3.63 Å.", "Formation energy: −1.931 eV per atom, from hcp Zn (space group P6_3/mmc), α-Ga (space group Cmce) and O₂ molecules.", "Magnetism: no moments survive from a start with parallel spins.", "Band gap (vdW-DF3-opt2): 2.43 eV, indirect, from a point near k = (0.56, 0.56, 0) to Γ. The least direct gap is 2.62 eV, at Γ. Here k is in the reciprocal axes of the conventional cell."]}, "run_times": {"this_calculation": ["VASP, vdW-DF3-opt2 single point, 2 runs (14 atoms): 36 s (3×3×3 k-mesh, spin-polarised, light settings) and 45 s (5×5×5 k-mesh) on 16 vCPUs (AMD EPYC).", "The learned potential PET-OMat, finite-difference Hessian to precondition DFT's relaxation (14 atoms): 9 s on 4 vCPUs (AMD EPYC).", "VASP, vdW-DF3-opt2 relaxation (14 atoms, 3×3×3 k-mesh, 3 steps): 61 s on 16 vCPUs (AMD EPYC).", "VASP, vdW-DF3-opt2 single point with band energies (14 atoms, 4×4×4 k-mesh, bands at 42 k-points): 70 s on 16 vCPUs (AMD EPYC).", "Together these used 57 vCPU-minutes."]}}